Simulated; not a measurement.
{"formula": "NbVGe4", "space_group": "C2/m", "property": "plasma frequency and Fermi velocity", "method": {"name": "r²SCAN", "program": "The DFT code and BoltzTraP2 26.3.1", "known_error": "In our tests on 28 metals, its plasma frequencies missed the measured ones by 13% in the median and were mostly too high, most of all in the magnets Fe and FeSn, at 1.7 and 2.6 times the measured."}, "notes": ["BoltzTraP2 interpolated the bands from 614 irreducible k-points. The sums over the Fermi surface are at 300 K, without spin–orbit coupling. The plasma frequency is Drude's, unscreened. All electrons are taken to have one mean free path λ, which isn't calculated. Correlations that make electrons heavier are left out."], "values": {"plasma_frequency_eV": 4.89, "rms_fermi_velocity_1e5_m_per_s": 6.44, "resistivity_times_mean_free_path_1e-16_ohm_m2": 13.9, "lowest_plasma_frequency_eV": 3.95, "highest_plasma_frequency_eV": 5.31, "resistivity_times_mean_free_path_along_best_axis_1e-16_ohm_m2": 12.0, "resistivity_times_mean_free_path_along_worst_axis_1e-16_ohm_m2": 18.8}, "structure": {"cell": {"a": 8.993, "b": 3.328, "c": 6.649, "beta": 111.65}, "sites": [["Nb", "2a", 0, 0, 0], ["V", "2c", 0, 0, 0.5], ["Ge", "4i", 0.3379, 0, 0.1783], ["Ge", "4i", 0.3387, 0, 0.6607]], "relaxed_in": "r²SCAN", "starting_structure": "a calculated one from the Alexandria database"}, "ground_state": {"method": "r²SCAN", "program": "dft", "energy_above_hull_meV_per_atom": 127, "magnetic_order": "none"}, "notes_on_the_results": {"notes": ["The plasma frequency is 5.31 eV at 2° from c, 5.29 along b and 3.95 at 2° from the normal to the bc plane, with a root mean square of 4.89. On their own k-mesh, these sums have 0.34 states per eV and atom at the Fermi level.", "The resistivity times λ is 12.0 × 10⁻¹⁶ Ω m² along b, 12.6 along c and 18.8 normal to the bc plane, with a harmonic mean of 13.9."]}, "run_times": {"this_property": ["r²SCAN single point with band energies (6 atoms, 480 k-points, bands at 256 k-points): 11 s on 4 vCPUs (AMD EPYC).", "r²SCAN single point with band energies, 2 runs (6 atoms, 480 k-points): 7 s (bands at 320 k-points) and 10 s (bands at 614 k-points) on 16 vCPUs (AMD EPYC).", "BoltzTraP2, band interpolation and Boltzmann transport, 2 runs (6 atoms, 5 bands): 7 s (256 irreducible k-points) and 9 s (614 irreducible k-points) on 4 vCPUs (AMD EPYC).", "Together these used 6.3 vCPU-minutes."]}}